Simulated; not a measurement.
{"formula": "Mg2SnGeP4", "space_group": "I-4", "property": "core-level shift in X-ray photoemission", "of": {"line": "Sn 3d", "reference": "white tin, in space group 141"}, "method": {"name": "r²SCAN without spin–orbit coupling, with a core electron taken out of one atom in a supercell of 64 atoms, and the valence electrons relaxed (ΔSCF). Our own script subtracts the reference crystal's result", "program": "VASP 6.6.1, with our DFT code and pydefect 0.10.1 for a charged supercell's images", "known_error": "In our tests on 31 lines of mostly covalent crystals with a gap and no oxygen or halogen, it missed the measured shifts by 0.3 eV on average, usually too high, and by about 0.9 in diamond, AlN and ZnS, while in ionic oxides most shifts were about 1 eV too high."}, "notes": ["The hole leaves the supercell charged. The screening part includes a correction of +0.22 eV for its periodic images, with the electrons' permittivity of 8.1 to 8.7 that our DFT code gives in r²SCAN.", "Counted from the valence band's top, as the known error's measurements of such crystals are too, a shift tells as much of that top as of the atom's charge. Counted from the Fermi level, as most spectra are, the line would lie higher by up to that top's real distance from the conduction band. The top is r²SCAN's, whose error differs between kinds of state, so a small shift between two crystals with unlike tops may be the functional's.", "A positive shift is a higher binding energy than the reference's. The initial-state part is from the level's depth in the ground state, and the screening part is positive where the hole is screened less well than in the reference. Satellites, vibrations and surfaces are left out.", "The level's depth is from the crystal's own cell, and the screening part from two runs of the supercell with the same settings, with the hole and without. There the hole's atom is a species of its own, and the others may have softer PAW files.", "The reference was calculated at its measured structure.", "The remaining notes are on the crystal's structure and ground state.", "The gap in r²SCAN is typically 20 to 30% too narrow, by our tests."], "values": {"binding_energy_from_the_valence_band_top_eV": 485.23, "binding_energy_shift_eV": 0.33, "initial_state_part_eV": -0.42, "screening_part_eV": 0.75, "counted_from": "the valence band's top", "reference_counted_from": "the Fermi level"}, "structure": {"cell": {"a": 5.827, "c": 11.085}, "sites": [["Mg", "2a", 0, 0, 0], ["Mg", "2c", 0, 0.5, 0.25], ["Sn", "2b", 0, 0, 0.5], ["Ge", "2d", 0, 0.5, 0.75], ["P", "8g", 0.2329, 0.2652, 0.6309]], "relaxed_in": "r²SCAN", "starting_structure": "a calculated one from the Open Quantum Materials Database"}, "ground_state": {"method": "r²SCAN", "program": "our DFT code", "energy_above_hull_meV_per_atom": 7, "magnetic_order": "none"}, "run_times": {"this_property": ["Our DFT code, r²SCAN DFPT permittivity and Born charges with their ground state (8 atoms, 5×5×5 k-mesh, further k-points of its own for the field's response): 25 s on 16 vCPUs (AMD EPYC).", "pydefect, image-charge correction: 2 s on 4 vCPUs (AMD EPYC).", "Its runs, timed or not, include those on its reference."]}}